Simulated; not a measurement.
{"formula": "KPu2Cl7", "space_group": "Cmmm", "property": "band gap", "method": {"name": "HSE06, without phonons or spin–orbit coupling", "program": "dft", "known_error": "We have no test on such magnets, and in our tests on four magnetic dioxides of actinides HSE06 missed the measured gap by 0.3 eV on average."}, "notes": ["Whether the gap is direct is judged in the zone of the magnetic cell, which is twice as large as the crystal's primitive cell and folds its bands.", "Spin–orbit coupling, which is left out, splits a partly filled f shell, and may change this gap markedly.", "The remaining notes are on the crystal's structure and ground state.", "A partly filled 5f shell has several states in r²SCAN, and a calculation can end in one that is up to 0.1 eV per atom above the lowest, with another gap and another ranking of the magnetic orders.", "r²SCAN puts the filled 5f levels of plutonium too high and the empty ones too low, so the real gap may be much wider than r²SCAN's, as it was by 1.5 to 2 eV in our tests of three dioxides.", "r²SCAN+rVV10 can choose the wrong magnetic order, or give one to a crystal that really has none."], "caution": "The crystal's structure or ground state is in some doubt; see the notes after the results.", "structure": {"cell": {"a": 8.643, "b": 13.801, "c": 5.372}, "sites": [["K", "2a", 0, 0, 0], ["Pu", "4j", 0, 0.3026, 0.5], ["Cl", "2c", 0.5, 0, 0.5], ["Cl", "4i", 0, 0.2861, 0], ["Cl", "8q", 0.1871, 0.1364, 0.5]], "relaxed_in": "r²SCAN+rVV10", "starting_structure": "a calculated one from the Alexandria database"}, "values": {"band_gap_eV": 3.48, "gap_type": "indirect", "least_direct_gap_eV": 3.53, "band_gap_with_spin_orbit_eV": null}, "ground_state": {"method": "r²SCAN+rVV10", "program": "dft", "energy_above_hull_meV_per_atom": 91, "band_gap_eV": 0.98, "band_gap_with_spin_orbit_eV": 0.72, "magnetic_order": "antiferromagnetic"}, "notes_on_the_results": {"notes": ["HSE06 with spin–orbit coupling isn't set up here for magnets. The change that the coupling makes in r²SCAN+rVV10 would leave a gap of 3.22 eV, but what it does to this partly filled shell there needn't hold in HSE06.", "The remaining notes are on the crystal's structure and ground state.", "The ground state's moments on plutonium are the spins alone, without the orbital moments that spin–orbit coupling brings. The real moments on plutonium, and their order, may be quite different, or they may vanish."]}, "run_times": {"this_property": ["HSE06 single point with band energies (20 atoms, 12 k-points, bands at 3 k-points, spin-polarised): 23 min on 16 vCPUs (Intel Xeon).", "HSE06 single point with band energies (20 atoms, 12 k-points, bands at 3 k-points, spin-polarised): 9.8 min on 32 vCPUs (Intel Xeon).", "PBEsol+U single point, 2 runs (20 atoms, 6 k-points, spin-polarised): 25 to 44 s each on 4 vCPUs (Intel Xeon).", "PBEsol+U search for the lowest filling of the orbitals (20 atoms, 6 k-points, spin-polarised, light settings): 3.7 min on 4 vCPUs (Intel Xeon).", "Together these used 12 vCPU-hours."]}}